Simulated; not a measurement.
{"formula": "C16H11Cl4CsO6", "space_group": "P-1", "property": "one free layer's structure and bands, and the energy to peel it off the crystal", "method": {"name": "r²SCAN+rVV10, with HSE06 for the gap that is marked so", "program": "dft", "known_error": "In our tests its exfoliation energies lay within the wide scatter of measurements for three crystals and 35% under the one measurement for a fourth, the gaps of 11 monolayers were on average a fifth narrower than tunnelling spectra give on a substrate (which itself narrows them), and the ionisation energies of three dichalcogenides were within 0.15 eV of the usual values on a substrate, so that with the narrow gaps their affinities came out 0.4 to 0.6 eV too large, while wide-gap BN's ionisation energy was 1.5 eV too small. Those tests were all without HSE06."}, "notes": ["Here k is in the reciprocal vectors of the layer's cell.", "The layer's values leave out spin–orbit coupling.", "The shortest contact between the crystal's layers is H–Cl.", "The layer was relaxed with about 14 Å of vacuum between its images, keeping its symmetry, and wasn't tested for distortions or unstable vibrations. Its cell is converged to about 0.3% by its stress, with any steps made between relaxations in fixed cells.", "The space group and the ground state are the bulk crystal's, as are the sizes of the errors in the later notes, though their warnings about the method hold for the layer too.", "The remaining notes are on the crystal's structure and ground state.", "The gap in r²SCAN+rVV10 is typically 20 to 30% too narrow, by our tests."], "caution": "Some of these results are doubtful; see the notes after them.", "structure": {"free_layer": {"layer_group_in_its_standard_setting": "p-1", "cell": {"a": 4.806, "b": 7.085, "gamma": 105.8}, "columns": ["element", "x", "y", "height_Å"], "atoms": [["Cs", 0.0, 0.0, 0.0], ["H", 0.9257, 0.6951, -5.76], ["H", 0.4919, 0.0814, -5.514], ["H", 0.2409, 0.6628, -3.893], ["H", 0.583, 0.5423, -3.081], ["H", 0.3694, 0.5952, -1.752], ["H", 0.0, 0.5, 0.0], ["H", 0.6306, 0.4048, 1.752], ["H", 0.417, 0.4577, 3.081], ["H", 0.7591, 0.3372, 3.893], ["H", 0.5081, 0.9186, 5.514], ["H", 0.0743, 0.3049, 5.76], ["C", 0.6897, 0.3912, -5.749], ["C", 0.9006, 0.5535, -5.296], ["C", 0.6557, 0.2086, -5.162], ["C", 0.0795, 0.5341, -4.242], ["C", 0.8372, 0.1906, -4.124], ["C", 0.0519, 0.3523, -3.639], ["C", 0.4497, 0.4801, -2.217], ["C", 0.6389, 0.4111, -1.223], ["C", 0.3611, 0.5889, 1.223], ["C", 0.5503, 0.5199, 2.217], ["C", 0.9481, 0.6477, 3.639], ["C", 0.1628, 0.8094, 4.124], ["C", 0.9205, 0.4659, 4.242], ["C", 0.3443, 0.7914, 5.162], ["C", 0.0994, 0.4465, 5.296], ["C", 0.3103, 0.6088, 5.749], ["O", 0.2167, 0.3195, -2.618], ["O", 0.5902, 0.2393, -0.873], ["O", 0.8514, 0.5541, -0.813], ["O", 0.1486, 0.4459, 0.813], ["O", 0.4098, 0.7607, 0.873], ["O", 0.7833, 0.6805, 2.618], ["Cl", 0.4683, 0.4131, -7.072], ["Cl", 0.8024, 0.961, -3.436], ["Cl", 0.1976, 0.0389, 3.436], ["Cl", 0.5317, 0.5869, 7.072]], "relaxed_in": "r²SCAN+rVV10"}, "bulk_crystal": {"cell": {"a": 4.842, "b": 7.16, "c": 14.808, "alpha": 99.39, "beta": 94.04, "gamma": 106.13}, "sites": [["Cs", "1a", 0, 0, 0], ["H", "1c", 0, 0.5, 0], ["H", "2i", 0.1421, 0.5597, 0.7381], ["H", "2i", 0.2235, 0.4516, 0.3877], ["H", "2i", 0.3248, 0.5451, 0.8827], ["H", "2i", 0.341, 0.9442, 0.6223], ["H", "2i", 0.5002, 0.5419, 0.2099], ["C", "2i", 0.0305, 0.5763, 0.2867], ["C", "2i", 0.0449, 0.7432, 0.2478], ["C", "2i", 0.2371, 0.5813, 0.3578], ["C", "2i", 0.275, 0.9151, 0.2823], ["C", "2i", 0.3941, 0.6231, 0.0831], ["C", "2i", 0.3907, 0.4186, 0.8495], ["C", "2i", 0.4625, 0.7529, 0.3899], ["C", "2i", 0.4844, 0.9211, 0.3522], ["O", "2i", 0.1469, 0.2485, 0.8211], ["O", "2i", 0.1718, 0.4692, 0.0548], ["O", "2i", 0.4323, 0.7841, 0.0596], ["Cl", "2i", 0.2935, 0.1279, 0.2387], ["Cl", "2i", 0.2793, 0.2395, 0.5212]], "relaxed_in": "r²SCAN+rVV10", "starting_structure": "a measured one from the Crystallography Open Database"}}, "values": {"exfoliation_energy_meV_per_Å2": 9.8, "exfoliation_energy_meV_per_atom": 9, "layer_band_gap_eV": 3.72, "layer_gap_is_direct": false, "layer_least_direct_gap_eV": 3.96, "layer_valence_top_at": "k = (0.5, 0)", "layer_conduction_bottom_at": "Γ", "layer_band_gap_hse06_eV": 4.52, "layer_ionisation_energy_eV": 6.07, "layer_electron_affinity_eV": 2.35, "layer_magnetic_order": "none", "layer_thickness_between_outermost_nuclei_Å": 14.14, "layer_strain_when_freed_percent": {"least": -1.1, "greatest": -0.5}, "layer_spacing_in_the_crystal_Å": 14.5, "shortest_contact_between_layers_Å": 2.72}, "ground_state": {"method": "r²SCAN+rVV10", "program": "dft", "energy_above_hull_meV_per_atom": 271, "magnetic_order": "none"}, "notes_on_the_results": {"notes": ["Where the edges lie is less sure than the gap, since other valleys may come close.", "In HSE06, by the DFT code, at the same positions and without spin–orbit coupling, the layer's gap is 4.52 eV, indirect by 0.23 eV. The crystal's gap in HSE06 is 4.51 eV."]}, "run_times": {"this_property": ["r²SCAN+rVV10 single point, 10 runs (38 atoms): from 9 s (20 k-points, cell with vacuum) to 20 s (40 k-points) on 16 vCPUs, summing to 2.1 min.", "r²SCAN+rVV10 relaxation in a fixed cell, 7 runs (38 atoms): from 27 s (20 k-points, cell with vacuum, 9 steps) to 41 s (20 k-points, cell with vacuum, 11 steps) on 16 vCPUs (AMD EPYC), summing to 3.5 min.", "r²SCAN+rVV10 single point with band energies, 2 runs (38 atoms, 20 k-points, cell with vacuum): 28 s (bands at 54 k-points) and 29 s (bands at 67 k-points) on 16 vCPUs (AMD EPYC).", "HSE06 single point with band energies (38 atoms, 12 k-points, bands at 3 k-points, cell with vacuum): 42 s on 32 vCPUs (AMD EPYC).", "HSE06 single point with band energies (38 atoms, 16 k-points, bands at 5 k-points): 39 s on 16 vCPUs (AMD EPYC).", "Together these used 2.3 vCPU-hours."]}}